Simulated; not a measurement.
{"formula": "Na2CrBr4", "space_group": "C2/m", "property": "refractive index and optical absorption", "method": {"name": "r²SCAN+U+rVV10 by independent particles, moved to HSE06's gap, without excitons, local fields, phonons or spin–orbit coupling", "program": "dft", "known_error": "We have no test on magnets, and in our tests on 54 other crystals with direct gaps over 1.2 eV, it missed the refractive index measured below the gap by 3% on average."}, "notes": ["In a magnet one shift for all transitions is crude, and those within an ion's own shell, which colour many such crystals, are missing.", "The onsets share the error of HSE06's gap. In our tests on 44 magnetic insulators of 3d metals, HSE06 missed the measured gap, mostly an edge of absorption, by 0.7 eV on average, and was usually too wide.", "The remaining notes are on the crystal's structure and ground state.", "In our tests on five chlorides and bromides, the gap in r²SCAN with a U was up to 1.5 eV too narrow.", "r²SCAN+U+rVV10 can choose the wrong magnetic order, or give one to a crystal that really has none."], "structure": {"cell": {"a": 8.295, "b": 11.419, "c": 4.084, "beta": 90.61}, "sites": [["Na", "4e", 0.25, 0.25, 0], ["Cr", "2c", 0, 0, 0.5], ["Br", "4h", 0, 0.2268, 0.5], ["Br", "4i", 0.2304, 0, 0.9241]], "relaxed_in": "r²SCAN+U+rVV10 (U = 1 eV on Cr)", "starting_structure": "a calculated one, made by putting other elements into a structure from the Materials Project or the Crystallography Open Database and relaxing it with the learned potential PET-OMat"}, "values": {"refractive_index_at_long_wavelengths": 1.73, "electronic_permittivity": 3.01, "refractive_index_at_589_nm": 1.77, "refractive_index_at_589_nm_by_polarisation": {"at 36° from a": 1.72, "along b": 1.78, "at 36° from c": 1.8}, "birefringence_at_long_wavelengths": 0.063, "birefringence_at_589_nm": 0.07, "abbe_number": 29, "onset_of_direct_absorption_at_1_per_μm_eV": 3.18, "onset_above_band_gap_eV": 0.08, "onset_of_direct_absorption_at_10_per_μm_eV": 5.17, "direct_absorption_at_589_nm_per_μm": 0, "efficiency_of_an_ideal_solar_cell_0.5_μm_thick_by_direct_absorption_percent": 1.6}, "ground_state": {"method": "r²SCAN+U+rVV10", "program": "dft", "energy_above_hull_meV_per_atom": 16, "magnetic_order": "antiferromagnetic"}, "notes_on_the_results": {"notes": ["Every transition is moved up by 1.56 eV, which makes the least direct gap 3.18 eV, as in HSE06. The band gap in HSE06 is 3.10 eV, and without phonons nothing is absorbed between the two.", "The transition across r²SCAN+U+rVV10's least direct gap is weak: its Kane energy 2|p|²/m is 0.07 eV, as a mean over polarisations. No transition at that point up to 3.0 eV higher has a mean Kane energy of 1 eV.", "The polarisations' onsets lie close together: their spread, from where one reaches 1 per μm to where all do, is 0.08 eV.", "Up to 10 eV, the mean ε₂, smoothed by 0.1 eV, has peaks of 0.32 at 3.3 eV, 0.97 at 5.3 eV, 1.3 at 6.5 eV and 2.7 at 7.8 eV.", "Sunlight (AM1.5G) offers 1.3 mA/cm² above the band gap of 3.10 eV, of which a film 500 nm thick on a mirror, with no reflection at its front, absorbs 0.6 by direct transitions. With only the radiative loss of a perfect absorber with that gap, a film's efficiency would be 1.6%."]}, "run_times": {"this_property": ["HSE06 single point with band energies (14 atoms, 3×3×3 k-mesh, bands at 6 k-points, spin-polarised): 60 s on 16 vCPUs (Intel Xeon).", "r²SCAN+U+rVV10 single point with independent-particle optics (14 atoms, 5×5×5 k-mesh, 140 bands, k·p interpolation between the k-points, spin-polarised): 81 s on 16 vCPUs (Intel Xeon).", "r²SCAN+U+rVV10 single point with independent-particle optics (14 atoms, 5×5×5 k-mesh, 1 k-point for the optics, 36 empty bands, spin-polarised): 41 s on 16 vCPUs (Intel Xeon).", "Together these used 49 vCPU-minutes."]}}